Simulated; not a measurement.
{"formula": "CaC2", "space_group": "I4/mmm", "property": "relaxed structure and ground state", "method": {"name": "r²SCAN-L", "program": "VASP 6.6.1", "in_general": "The crystal is relaxed with density functional theory in VASP, a plane-wave PAW code, using r²SCAN-L, a meta-GGA functional that takes the density's Laplacian in place of the orbitals' kinetic energy, with spin. DFT starts from a learned potential's guess (PET-MAD or PET-OMat) where that lies near the starting structure, and from the starting structure too where the guess goes far. A few collinear magnetic orders are tried wherever a moment survives, and the relaxation keeps the starting symmetry unless such an order lowers it. All this is at 0 K, for perfectly ordered crystals, without zero-point energy, spin–orbit coupling, a Hubbard U or long-range dispersion forces. VASP gives the energies, forces and stresses, and our own optimiser moves the atoms and the cell, with the stress corrected for the finite cutoff. With moments it converges badly in VASP at these settings. In our tests on 16 small magnets a tenth of its runs failed, and only four crystals had a result after four or more hours on 16 CPUs. Four elements that it doesn't take here converged in it to energies that seem too low by over 0.1 eV per atom, and a compound could do the same.", "caveats": ["In our tests this functional took one or more elements, which it isn't run on, to energies that seem too low by over 0.1 eV per atom. A compound could do the same."]}, "structure": {"cell": {"a": 3.842, "c": 6.358}, "sites": [["Ca", "2a", 0, 0, 0], ["C", "4e", 0, 0, 0.4013]], "relaxed_in": "r²SCAN-L", "starting_structure": "a calculated one from the Materials Project", "before_relaxation": {"space_group": "I4/mmm", "cell": {"a": 3.869, "c": 6.404}, "sites": [["Ca", "2a", 0, 0, 0], ["C", "4e", 0, 0, 0.4021]]}}, "values": {"volume_Å3_per_atom": 15.64, "density_g_per_cm3": 2.27, "formation_energy_eV_per_atom": -0.159, "band_gap_eV": 1.48, "least_direct_gap_eV": 2.5, "magnetic_order": "none"}, "notes_on_the_results": {"notes": ["Relaxed CaC₂: space group I4/mmm, 3 atoms in the primitive cell, 15.64 Å³ per atom, 2.27 g/cm³", "Neighbours: Ca has 10 C (2 at 2.55 and 8 at 2.79 Å). C has 1 C at 1.25 Å and 5 Ca (1 at 2.55 and 4 at 2.79 Å). The shortest Ca–Ca distance is 3.84 Å.", "Formation energy: −0.159 eV per atom, from fcc Ca (space group Fm-3m) and graphite (space group P6_3/mmc).", "Magnetism: no moments survive from a start with parallel spins.", "Band gap (r²SCAN-L): 1.48 eV, indirect, from a point near k = (0, 0, 0.92) to the zone-boundary point k = (0.5, 0.5, 0). The least direct gap is 2.50 eV, at the zone-boundary point k = (0.5, 0.5, 0). Here k is in the reciprocal axes of the conventional cell."]}, "run_times": {"this_calculation": ["VASP, r²SCAN-L single point, 2 runs (3 atoms): 29 s (5×5×5 k-mesh, spin-polarised, light settings) and 52 s (432 k-points) on 4 vCPUs.", "The learned potential PET-OMat, finite-difference Hessian to precondition DFT's relaxation (3 atoms): 9 s on 4 vCPUs (AMD EPYC).", "VASP, r²SCAN-L relaxation (3 atoms, 5×5×5 k-mesh, 4 steps): 93 s on 4 vCPUs (AMD EPYC).", "VASP, r²SCAN-L single point with band energies (3 atoms, 200 k-points, bands at 121 k-points): 81 s on 4 vCPUs (AMD EPYC).", "Together these used 18 vCPU-minutes."]}}